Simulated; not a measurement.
{"formula": "Mn8O21", "space_group": "P-1", "property": "effective masses", "method": {"name": "r²SCAN+U without spin–orbit coupling or phonons, as the bare bands' conductivity masses, averaged over each edge's carriers at 300 K", "program": "The DFT code and BoltzTraP2 26.3.1"}, "notes": ["A carrier's mass is the harmonic mean over directions.", "The distance to the next band is the least at one k-point, among the states within 0.1 eV of the edge.", "The moments are held in their order, which a real crystal may have lost at 300 K. Another order, even of nearly the same energy, can halve or double a heavy mass.", "Values are capped at 50 mₑ. A heavier mass is only rough, and the interpolation's noise can make it far too light.", "These masses can depend strongly on the U, and with the same U two codes differed by a quarter in one of our tests. Real carriers in such a crystal may hop as small polarons, which are left out.", "The remaining notes are on the crystal's structure and ground state.", "In our tests on oxides, the gap in r²SCAN with a U missed measured ones by 0.5 eV on average, and was about as often too wide as too narrow.", "r²SCAN+U can choose the wrong magnetic order, or give one to a crystal that really has none."], "caution": "Some of these results are doubtful; see the notes after them.", "structure": {"cell": {"a": 5.181, "b": 6.41, "c": 12.038, "alpha": 74.06, "beta": 86.98, "gamma": 79.98}, "sites": [["Mn", "2i", 0.2105, 0.6357, 0.7416], ["Mn", "2i", 0.1859, 0.7708, 0.3849], ["Mn", "2i", 0.226, 0.8005, 0.9623], ["Mn", "2i", 0.3176, 0.2186, 0.4393], ["O", "1a", 0, 0, 0], ["O", "2i", -0.0113, 0.2654, 0.377], ["O", "2i", 0.0748, 0.7807, 0.8403], ["O", "2i", 0.1267, 0.1628, 0.5921], ["O", "2i", 0.2418, 0.3808, 0.7921], ["O", "2i", 0.2588, 0.8215, 0.2551], ["O", "2i", 0.2465, 0.5765, 0.0574], ["O", "2i", 0.2894, 0.5051, 0.4498], ["O", "2i", 0.3693, 0.8987, 0.4565], ["O", "2i", 0.5024, 0.7317, 0.6981], ["O", "2i", 0.4918, 0.8815, 0.9231]], "relaxed_in": "r²SCAN+U (U = 1.7 eV on Mn)", "starting_structure": "a guess, made by putting other elements into another crystal's structure, and relaxing or resizing it with learned potentials"}, "values": {"electron_mass_mₑ": "over 50", "electron_masses_by_direction_mₑ": {"at 3° from a": 31, "at 15° from b": "over 50", "at 9° from the normal to the ab plane": "over 50"}, "electron_density_of_states_mass_mₑ": 14, "effective_density_of_conduction_states_at_300_K_per_cm3": 1.3e+21, "distance_to_the_next_conduction_band_of_its_spin_eV": 0.06, "hole_mass_mₑ": 3.7, "hole_masses_by_direction_mₑ": {"at 19° from [1−11]": 1.8, "at 24° from [11−1]": 4.0, "at 16° from b": "over 50"}, "hole_density_of_states_mass_mₑ": 4.9, "effective_density_of_valence_states_at_300_K_per_cm3": 2.7e+20, "distance_to_the_next_valence_band_of_its_spin_eV": 0.06}, "ground_state": {"method": "r²SCAN+U", "program": "dft", "energy_above_hull_meV_per_atom": 421, "magnetic_order": "antiferromagnetic"}, "notes_on_the_results": {"notes": ["Electrons: 31.3 mₑ at 3° from a, 120 at 15° from b and 370 at 9° from the normal to the ab plane, with a harmonic mean of 69. Their density-of-states mass, with all bands and valleys, is 13.6 mₑ. At the edge's own wavevector, the next band of its spin lies 0.09 eV higher. Among the states within 0.1 eV of the edge, that vertical distance falls to about 0.06 eV.", "Holes: 1.84 mₑ at 19° from [1−11], 4.01 at 24° from [11−1] and 77 at 16° from b, with a harmonic mean of 3.72. Their density-of-states mass, with all bands and valleys, is 4.91 mₑ. At the edge's own wavevector, the next band of its spin lies 0.27 eV lower. Among the states within 0.1 eV of the edge, that vertical distance falls to about 0.06 eV.", "The gap of these bands, 0.39 eV, is well under HSE06's, 1.49, but HSE06 can overstate the gaps of such compounds, so either may be the nearer.", "The real crystal may be a metal, without these band edges.", "The magnetic cell is twice as large as the crystal's primitive cell. That folds the bands, so the next band can be the same one, brought from another wavevector.", "The remaining notes are on the crystal's structure and ground state.", "The crystal's relaxation moved far from the starting structure."], "on_the_method": {"known_error": "We have no test on magnets or on bands as narrow as its electrons' and holes', whose masses depend strongly on the functional and the U, and whose real carriers often hop as small polarons."}}, "run_times": {"this_property": ["r²SCAN+U single point with band energies, 10 runs (58 atoms, 63 k-points, spin-polarised): from 43 s (bands at 1 k-point) to 4.2 min (bands at 160 k-points) on 16 vCPUs, summing to 30 min.", "BoltzTraP2, band interpolation and Boltzmann transport (58 atoms, 18 bands, 551 irreducible k-points): 6 s on 4 vCPUs (AMD EPYC).", "Together these used 7.9 vCPU-hours."]}}